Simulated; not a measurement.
{"formula": "Rb2NaIrBr6", "space_group": "P-3m1", "property": "spin–orbit splittings at the band edges", "method": {"name": "r²SCAN with spin–orbit coupling", "program": "dft", "known_error": "In our tests on 11 semiconductors with no atom heavier than tellurium, r²SCAN's split-off energies were typically 5% under the measured ones (in Carrier and Wei, arXiv:cond-mat/0403409), while its gaps are usually too narrow, and its spin splittings have had only one test against measurement (Sakano et al., arXiv:1205.3005)."}, "notes": ["The bands, and so the gap, were made self-consistent with spin–orbit coupling, with no atom moved.", "The crystal has an inversion, which with time reversal keeps every level twofold, so no band's spins are split.", "The remaining notes are on the crystal's structure and ground state.", "In our tests on compounds of Rh, Ir, Pd, Pt or Au with oxygen or a halogen, the gap in r²SCAN+rVV10 was typically 30 to 50% narrower than HSE06's, which may itself be too wide.", "With spin–orbit coupling a gap in r²SCAN+rVV10 is usually too narrow, so it needn't be nearer the real one than the gap without."], "values": {"r²SCAN_gap_without_the_coupling_eV": 1.98, "r²SCAN_gap_with_the_coupling_eV": 1.83, "valence_top_at": "K", "conduction_bottom_at": "L", "valence_spin_splitting_meV": 0, "valence_spin_splitting_coefficient_α_eV_Å": 0, "conduction_spin_splitting_meV": 0, "conduction_spin_splitting_coefficient_α_eV_Å": 0}, "structure": {"cell": {"a": 7.327, "c": 6.76}, "sites": [["Rb", "2d", "1/3", "2/3", 0.2983], ["Na", "1a", 0, 0, 0], ["Ir", "1b", 0, 0, 0.5], ["Br", "6i", 0.1627, 0.8373, 0.7116]], "relaxed_in": "r²SCAN+rVV10", "starting_structure": "a calculated one, made by putting other elements into a structure from the Materials Project or the Crystallography Open Database and relaxing it with the learned potential PET-OMat"}, "ground_state": {"method": "r²SCAN+rVV10", "program": "dft", "energy_above_hull_meV_per_atom": 7, "magnetic_order": "none"}, "notes_on_the_results": {"notes": ["Without the coupling, the valence edge at M has three levels within 498 meV. With it, the second pair of levels there lies 554 meV lower than the first, and the third 839 meV lower. The closest fit to one threefold level has a split-off energy of 598 meV, with the reverse of the coupling's sign in p orbitals. That doesn't count as a value, since levels so far apart may be unrelated, and fit by chance.", "Without the coupling, the conduction edge isn't a threefold level that lies clear of the other bands, so it gets no split-off energy."]}, "run_times": {"this_property": ["r²SCAN single point, 2 runs (10 atoms): 12 s (48 k-points) and 16 s (150 k-points) on 4 vCPUs (Intel Xeon).", "r²SCAN single point with band energies, 3 runs (10 atoms, 48 k-points): from 12 s (bands at 11 k-points) to 20 s (bands at 21 k-points) on 4 vCPUs (Intel Xeon), summing to 50 s.", "r²SCAN+SOC single point with band energies (10 atoms, 48 k-points, with a search for the band edges over many further k-points): 6 s on 16 vCPUs (AMD EPYC).", "Together these used 6.8 vCPU-minutes."]}}